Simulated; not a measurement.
{"formula": "BaWO4", "space_group": "I4_1/a", "property": "the optical frequencies, with the atoms that move in each", "method": {"name": "lattice dynamics at Γ, starting from the crystal as relaxed in r²SCANh", "program": "our DFT code", "run_in": "r²SCANh", "as_run": ["Our DFT code calculated the vibrations at Γ by perturbation theory in r²SCANh, for the relaxed crystal. The force constants come from a coarser k-mesh than usual, and are corrected by the change that r²SCAN shows between the two."], "in_general": "The harmonic frequencies at the zone centre of the primitive cell are calculated in the ground state's own method and magnetic order, for a metal or an insulator. They leave out the longitudinal shift, anharmonicity and the rest of the zone, so they can't show that a crystal is stable. Against 15 or more crystals' measurements, r²SCAN's and HSE06's highest frequency was typically 2 or 3% off, more if soft. Our DFT code gives the force constants, or VASP the forces on displaced atoms, from which our own scripts take them. The scripts impose the crystal's symmetry and the acoustic sum rule, and find the modes."}, "notes": ["Our DFT code calculated the vibrations at Γ by perturbation theory in r²SCANh, for the relaxed crystal. The force constants come from a coarser k-mesh than usual, and are corrected by the change that r²SCAN shows between the two."], "structure": {"origin_choice": 2, "cell": {"a": 5.642, "c": 12.654}, "sites": [["Ba", "4a", 0, 0.25, 0.125], ["W", "4b", 0, 0.25, 0.625], ["O", "16f", 0.1245, 0.0202, 0.7034]], "relaxed_in": "r²SCANh", "starting_structure": "a calculated one from the Materials Project"}, "values": {"lowest_optical_vibration_at_Γ_in_cm⁻¹": 63, "highest_vibration_at_Γ_without_the_longitudinal_shift_in_cm⁻¹": 955}, "notes_on_the_results": {"notes": ["Optical vibrations at Γ in cm⁻¹, each with the element that has the largest share of its kinetic energy: 63 (73% W), 79 (×2, 44% W), 101 (×2, 59% Ba), 104 (×2, 49% O), 116 (63% Ba), 132 (88% Ba), 134 (×2, 59% O), 157 (100% O), 195 (×2, 89% O), 208 (100% O), 272 (90% O), 306 (×2, 88% O), 332 (99% O), 335 (100% O), 354 (96% O), 357 (×2, 93% O), 383 (98% O), 389 (100% O), 810 (×2, 88% O), 817 (89% O), 822 (×2, 88% O), 845 (87% O), 955 (100% O), 955 (100% O). In a polar crystal these are the transverse frequencies.", "Each element's frequency in cm⁻¹, if one of its atoms moved in every primitive cell, all in step, with the other atoms held, as a root mean square over sites and directions: Ba 103, W 312 and O 527. The root mean square of all the frequencies at Γ, with the three acoustic ones as zero, is 450 cm⁻¹."]}, "run_times": {"this_calculation": ["Our DFT code, r²SCANh DFPT Γ-point phonons with their ground state (12 atoms, 3×3×3 k-mesh): 9.8 min on 16 vCPUs (AMD EPYC).", "Our DFT code, r²SCAN DFPT Γ-point phonons with their ground state, 2 runs (12 atoms): 47 s (3×3×3 k-mesh) and 82 s (4×4×4 k-mesh) on 16 vCPUs.", "Together these used 3.2 vCPU-hours."]}}